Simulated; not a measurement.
{"formula": "Li6Sr3Ta2O11", "space_group": "Pmma", "property": "spin–orbit splittings at the band edges", "method": {"name": "r²SCAN with spin–orbit coupling", "program": "dft", "known_error": "In our tests on 11 semiconductors with no atom heavier than tellurium, r²SCAN's split-off energies were typically 5% under the measured ones (in Carrier and Wei, arXiv:cond-mat/0403409), while its gaps are usually too narrow, and its spin splittings have had only one test against measurement (Sakano et al., arXiv:1205.3005)."}, "notes": ["The bands, and so the gap, were made self-consistent with spin–orbit coupling, with no atom moved.", "The crystal has an inversion, which with time reversal keeps every level twofold, so no band's spins are split.", "Coordinates of k are in the reciprocal axes of the conventional cell.", "The remaining notes are on the crystal's structure and ground state.", "In a wide-gap oxide of Ti, V, Nb, Ta, Mo or W, the gap in r²SCAN is typically 0 to 15% below the measured edge of absorption, by our tests."], "values": {"r²SCAN_gap_without_the_coupling_eV": 4.72, "r²SCAN_gap_with_the_coupling_eV": 4.69, "valence_top_at": "Γ", "conduction_bottom_at": "zone-boundary point k = (0, 0, 0.5)", "valence_spin_splitting_meV": 0, "valence_spin_splitting_coefficient_α_eV_Å": 0, "conduction_spin_splitting_meV": 0, "conduction_spin_splitting_coefficient_α_eV_Å": 0}, "structure": {"cell": {"a": 10.566, "b": 8.329, "c": 5.816}, "sites": [["Li", "4g", 0, 0.3561, 0], ["Li", "4k", 0.25, 0.1457, 0.15], ["Li", "4k", 0.25, 0.315, 0.7813], ["Sr", "2e", 0.25, 0, 0.6166], ["Sr", "4h", 0, 0.2633, 0.5], ["Ta", "2a", 0, 0, 0], ["Ta", "2f", 0.25, 0.5, 0.2616], ["O", "2f", 0.25, 0.5, 0.9414], ["O", "4i", 0.1071, 0, 0.2813], ["O", "4j", 0.061, 0.5, 0.2511], ["O", "4k", 0.25, 0.3014, 0.4297], ["O", "8l", 0.1105, 0.1739, 0.8684]], "relaxed_in": "r²SCAN", "starting_structure": "a measured one from the Crystallography Open Database"}, "ground_state": {"method": "r²SCAN", "program": "dft", "energy_above_hull_meV_per_atom": 0, "magnetic_order": "none"}, "notes_on_the_results": {"notes": ["Without the coupling, neither edge is a threefold level that lies clear of the other bands, so no split-off energy is given."]}, "run_times": {"this_property": ["r²SCAN+SOC single point with band energies (44 atoms, 24 k-points, with a search for the band edges over many further k-points): 31 s on 16 vCPUs (AMD EPYC)."]}}